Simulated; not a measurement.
{"formula": "Y2CrSbO7", "space_group": "Imma", "property": "relaxed structure and formation energy", "method": {"name": "r²SCAN+U (U = 1 eV on Cr)", "program": "dft", "known_error": "On oxides and halides with a U in our tests, it missed measured formation enthalpies by 0.03 eV per atom and volumes by 1% on average. Its competing phases and elements may have used one too. Put on one zero, their energies agreed within 0.13 meV per atom in nine of ten, but about one magnetic run in fifty ended in another state."}, "notes": ["A learned potential took the relaxation's first steps, and DFT finished it. No distortion of lower symmetry was looked for, except any that an order of spins or orbitals brings, so the crystal may be unstable against one.", "The values with spin–orbit coupling rest on a further run, with no atom moved and the spins started along c. All the others leave it out.", "The hull is built from a list of measured and predicted phases of these elements, in the same method. Most of those were relaxed by a learned potential and then loosely by DFT, which in a few left the potential's cell as it was.", "The energies of the metals with a U, and of O₂, F₂ and Cl₂, each have a shift that is fitted to measured formation enthalpies.", "A label such as Y1 counts that element's sites, in the structure's order.", "Our list of phases has no other structure of this formula, so none was compared.", "The relaxed crystal is itself among the listed phases, one from the Materials Project.", "In our tests on oxides, the gap in r²SCAN with a U missed measured ones by 0.5 eV on average, and was about as often too wide as too narrow.", "r²SCAN+U can choose the wrong magnetic order, or give one to a crystal that really has none."], "caution": "Some of these results are doubtful; see the notes after them.", "values": {"formation_energy_eV_per_atom": -2.967, "energy_above_hull_meV_per_atom": 0, "band_gap_eV": 2.23, "gap_is_direct": false, "least_direct_gap_eV": 2.66, "density_g_per_cm3": 5.82, "volume_Å3_per_atom": 12.03, "magnetic_order": "ferromagnetic", "kind_of_order_is_decided_in_this_method": false, "net_moment_μB_per_formula_unit": 3.0, "formation_energy_with_spin_orbit_eV_per_atom": -2.964, "band_gap_with_spin_orbit_eV": 2.24, "dimensions_of_bonding": 3, "is_polar": false, "nearest_neighbours_Å": {"Sb–O": 1.97, "Cr–O": 2.01, "Y–O": 2.18}, "neighbours": {"Y1": "8 O (2 at 2.23, 2 at 2.44 and 4 at 2.50 Å) [distorted YO₈ cube]", "Y2": "8 O (2 at 2.18, 4 at 2.47 and 2 at 2.49 Å, the nearest two 180° apart)", "Cr": "6 O at 2.01 Å [CrO₆ octahedron, angles 81 to 99°]", "Sb": "6 O (4 at 1.97 and 2 at 1.99 Å) [SbO₆ octahedron, angles 82 to 98°]", "O1": "4 Y (2 at 2.18 and 2 at 2.23 Å)", "O2": "2 Sb at 1.99 Å (132° apart) and 2 Y at 2.49 Å", "O3": "2 Cr at 2.01 Å (127° apart) and 2 Y at 2.44 Å", "O4": "1 Sb at 1.97 Å, 1 Cr at 2.01 Å (Sb–O–Cr 130°) and 2 Y at 2.47 and 2.50 Å"}, "shortest_distances_of_other_pairs_Å": {"Y–Y": 3.59, "Y–Sb": 3.59, "Cr–Cr": 3.59, "Y–Cr": 3.6, "Cr–Sb": 3.6, "Sb–Sb": 3.63}, "lowest_mixture_of_other_formulas": [{"formula": "YSbO4", "space_group": "P-1", "share_of_atoms": 0.545, "formation_energy_eV_per_atom": -2.728, "structure_is_from": "the Materials Project"}, {"formula": "YCrO3", "space_group": "Pnma", "share_of_atoms": 0.455, "formation_energy_eV_per_atom": -3.226, "structure_is_from": "the Materials Project"}], "energy_above_that_mixture_meV_per_atom": -13}, "measured": ["Measured on Y2CrSbO7 (pyrochlore, Cr/Sb disordered, Fd-3m): saturation moment per atom 0.2355 μB (powder, in a saturating field, SQUID magnetometry)."], "structure": {"cell": {"a": 7.186, "b": 7.253, "c": 10.154}, "sites": [["Y", "4a", 0, 0, 0], ["Y", "4c", 0.25, 0.25, 0.25], ["Cr", "4d", 0.25, 0.25, 0.75], ["Sb", "4b", 0, 0, 0.5], ["O", "4e", 0, 0.25, 0.1277], ["O", "4e", 0, 0.25, 0.4197], ["O", "4e", 0, 0.25, 0.8387], ["O", "16j", 0.2039, 0.0387, 0.6261]], "relaxed_in": "r²SCAN+U (U = 1 eV on Cr)", "before_relaxation": {"source": "a calculated one from the Materials Project", "space_group": "Imma", "cell": {"a": 7.187, "b": 7.248, "c": 10.151}, "sites": [["Y", "4a", 0, 0, 0], ["Y", "4c", 0.25, 0.25, 0.25], ["Cr", "4d", 0.25, 0.25, 0.75], ["Sb", "4b", 0, 0, 0.5], ["O", "4e", 0, 0.25, 0.1278], ["O", "4e", 0, 0.25, 0.4193], ["O", "4e", 0, 0.25, 0.8382], ["O", "16j", 0.2042, 0.0389, 0.6261]]}}, "notes_on_the_results": {"notes": ["Through its 8 O, Y1 shares edges with 6 Y, 4 Cr and 2 Sb. Through its 8 O, Y2 shares edges with 6 Y, 2 Cr and 4 Sb. Through its 6 O, Cr shares edges with 6 Y, and corners with 2 Cr (Cr–O–Cr 127°) and 4 Sb. Through its 6 O, Sb shares edges with 6 Y, and corners with 4 Cr and 2 Sb (Sb–O–Sb 132°).", "The formation energy is relative to hcp Y (ferromagnetic in r²SCAN, unlike the real metal; the moments lower that metal by about 40 meV per Y atom), Cr's fitted energy, rhombohedral Sb and O₂'s fitted energy.", "The magnetic order is undecided, since the lowest states are too close to rank with confidence.", "The gap depends on the order: in r²SCAN+U and on the same k-points, another state, with opposed spins and no net moment, has a gap that is 0.12 eV wider.", "Occupations of the d shells' natural orbitals, out of 1 for each spin, with U = 1 eV on Cr: Cr, majority 0.98 × 3, 0.33, 0.28 and minority 0.24, 0.22, 0.09, 0.08, 0.06.", "The band gap is indirect, from the zone-boundary point k = (0, 0, 1) to Γ. Both edges of the gap belong to the majority spin. The least direct gap within one spin lies at Γ. Here k is in the reciprocal axes of the conventional cell."]}, "run_times": {"relaxation_and_ground_state": ["The learned potential PET-OMat, first guess at the structure, which DFT may not use (22 atoms): 13 s on 4 vCPUs (Intel Xeon).", "r²SCAN+U single point, 5 runs (22 atoms): from 10 s (3×3×3 k-mesh, light settings) to 29 s (48 k-points, spin-polarised) on 4 vCPUs (AMD EPYC), summing to 88 s.", "r²SCAN+U single point, 10 runs (spin-polarised): from 16 s (44 atoms, 16 k-points, light settings) to 62 s (44 atoms, 96 k-points) on 16 vCPUs (AMD EPYC), summing to 4.0 min.", "r²SCAN+U relaxation (22 atoms, 48 k-points, spin-polarised, 5 steps): 18 s on 16 vCPUs (AMD EPYC).", "r²SCAN+U single point with band energies, 3 runs (22 atoms, spin-polarised): from 9 s (3×3×3 k-mesh, bands at 14 k-points) to 30 s (192 k-points, bands at 55 k-points) on 16 vCPUs (AMD EPYC), summing to 56 s.", "r²SCAN+U+SOC single point with band energies (22 atoms, 3×3×3 k-mesh, bands at 14 k-points): 66 s on 16 vCPUs (AMD EPYC).", "Together these used 1.8 vCPU-hours."]}}